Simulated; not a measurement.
{"formula": "Ag3AsO4", "space_group": "P-43n", "property": "a calculation that gave no result", "of": {"calculation": "a search for hops in a learned potential", "settings": {"ion": "Ag", "by": "interstitial"}}, "method": {"name": "a search for hops in a learned potential, for the crystal as relaxed in r²SCAN", "program": "UPET 0.3.1, and the DFT code"}, "notes": ["The remaining notes are on the crystal's structure and ground state.", "A real form can lie above another if it is made at high pressure or temperature. DFT can also misrank two forms, as r²SCAN puts rutile above anatase, and hcp Co above bcc.", "r²SCAN puts Cu's and Ag's filled d levels too high, so such a compound's gap is typically 0.8 to 1.5 eV too narrow, and can close."], "caution": "The crystal's structure or ground state is in some doubt; see the notes after the results.", "structure": {"cell": {"a": 6.139}, "sites": [["Ag", "6c", 0.25, 0.5, 0], ["As", "2a", 0, 0, 0], ["O", "8e", 0.1601, 0.1601, 0.1601]], "relaxed_in": "r²SCAN", "starting_structure": "a calculated one from the Materials Project"}, "ground_state": {"method": "r²SCAN", "program": "dft", "energy_above_hull_meV_per_atom": 9, "magnetic_order": "none"}, "notes_on_the_results": {"notes": ["No barrier is given for interstitial Ag, since the search in the learned potential failed to reach the saddle of a hop that may decide the barrier, and a second search, in PET-OMat, gave no sound path either. So DFT had no sound path to calculate. The search ran in the learned potential PET-MAD, in a supercell of 64 atoms that repeats every 10.6 Å, with the crystal's lattice held. The interstitial and its saddles were then relaxed again in a cell of 256 atoms (17.4 Å), whose energies are given. The potential has no notion of charge. In PET-MAD the perfect supercell is slightly unstable: relaxed from small random shifts, its atoms end up to 0.34 Å from their sites, and its energy falls by 3.4 meV per atom, or 0.22 eV in all. The hops are those of the distorted supercell, with one of each kind standing for the rest. The interstitial can rest in several forms. Form A is a pair of Ag atoms 2.97 Å apart that share one Ag site. Form B, which is 0.02 eV lower, is at (0.00, 0.50, 0.25), with 4 O at 2.33 to 2.48 Å, 2 more O at 3.31 Å and 4 As at 3.35 to 3.53 Å. Energies are counted from the interstitial's lowest form. The interstitial's lowest hops are one from form A to form A, in which 2 atoms move together, by 1.31 and 1.31 Å, with its saddle at 0.02 eV; one from form B to form A, in which 2 atoms move together, by 1.90 and 0.86 Å, at 0.06 eV; one from form A to form A, in which 3 atoms move, but not in step, by 1.90, 1.90 and 1.27 Å, at 0.17 eV in the smaller cell. A saddle that is given only for the smaller cell couldn't be followed into the larger. Of 13 candidate hops, 4 were followed to a saddle, and 1 of those proved to be several hops in a row. As the potential relaxes them, without DFT, the hops that it followed to a saddle cross the crystal in all three directions at 0.06 eV, which is at best an upper limit. That figure doesn't count as a value. Halfway along, and roughly relaxed by the potential in the smaller cell, one hop whose saddle wasn't reached lies at 0.13 eV. The search broke down there, so that is no result. The search was then repeated with PET-OMat as the potential. Halfway along, and roughly relaxed by the potential in the smaller cell, 2 hops whose saddles weren't reached lie at 0.12 eV and 0.17 eV. The search broke down there, so that is no result. Every barrier, place, length and energy here, but the perfect crystal's, comes from structures that the learned potential relaxed and DFT didn't. Fixed settings of the search for hops, unless a run says otherwise: BFGS relaxes the defect's forms to 0.015 eV/Å or for 150 steps, whichever comes first. Each hop is first relaxed halfway along, in up to 5 of the roomiest ways past the atoms in between. Only hops that may bear on a barrier, and a few more, get a band, by one of those ways. Another way gets one only if its middle lies below that band's top, so a lower way can be missed. A band starts with 5 to 9 images between its ends, and has springs of 1 eV/Å² and the improved tangent. FIRE moves it to 0.3 eV/Å or for 25 steps, and then, with its top image climbing and looser limits for the others, to 0.04 eV/Å or for 80 steps. A band that passes a resting place is split there. A top image that hasn't settled is then moved on its own, by BFGS. A hop is given up if its ends relax to other places, if over 0.12 eV/Å is left on its top image, or if an atom jumps over 2.2 Å between images. In a larger cell BFGS relaxes each form and saddle to 0.01 eV/Å or for 110 steps, with a saddle kept from moving along its band. Any band still running 120 minutes into the search is stopped, and so is any relaxation at 180 minutes. Within one search, any second potential only recalculates the energies, with no atom moved, and its figures aren't given here.", "The remaining notes are on the crystal's structure and ground state.", "The crystal lies 9 meV per atom above another structure of this formula, one built by analogy with a form of Ag₃VO₄, in space group C2/c."]}, "run_times": {"this_calculation": ["The learned potential PET-MAD, relaxations and nudged elastic bands for an interstitial's hops, then single points of the smaller cell in PET-OMat (65 atoms, at least 4 paths, minima and saddles relaxed again with 257 atoms): 8.7 min on 16 vCPUs (Intel Xeon).", "The learned potential PET-OMat, relaxations and nudged elastic bands for an interstitial's hops, then single points of the smaller cell in PET-MAD (65 atoms, minima and saddles relaxed again with 257 atoms): 2.4 min on 16 vCPUs (AMD EPYC).", "Together these used 2.9 vCPU-hours."]}}